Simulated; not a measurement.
{"formula": "LiY2AlO", "space_group": "P4/mmm", "property": "relaxed structure and formation energy", "method": {"name": "r²SCAN", "program": "dft", "known_error": "On compounds other than oxides and halides in our tests, it missed measured formation enthalpies by 0.06 eV per atom and volumes by 1.6% on average. Its competing phases and elements may have used any of our builds. Put on one zero, their energies agreed within 0.13 meV per atom in nine of ten, but about one magnetic run in fifty ended in another state."}, "notes": ["A learned potential took the relaxation's first steps, and DFT finished it. No distortion of lower symmetry was looked for, except any that an order of spins or orbitals brings, so the crystal may be unstable against one.", "The hull is built from a list of measured and predicted phases of these elements, in the same method. Most of those were relaxed by a learned potential and then loosely by DFT, which in a few left the potential's cell as it was.", "In our tests the cohesive energies of 22 transition metals missed by 0.4 eV per atom on average, and a compound carries its elements' errors in proportion.", "The states at the Fermi level are averaged over about 0.1 eV.", "The formation energy is relative to bcc Li, hcp Y (ferromagnetic in r²SCAN, unlike the real metal; the moments lower that metal by about 40 meV per Y atom), fcc Al and O₂ molecules.", "Our list of phases has no other structure of this formula, so none was compared."], "structure": {"cell": {"a": 4.764, "c": 4.095}, "sites": [["Li", "1a", 0, 0, 0], ["Y", "2e", 0, 0.5, 0.5], ["Al", "1c", 0.5, 0.5, 0], ["O", "1b", 0, 0, 0.5]], "relaxed_in": "r²SCAN", "before_relaxation": {"source": "a calculated one from the Open Quantum Materials Database", "space_group": "P4/mmm", "cell": {"a": 4.774, "c": 4.073}, "sites": [["Li", "1a", 0, 0, 0], ["Y", "2e", 0, 0.5, 0.5], ["Al", "1c", 0.5, 0.5, 0], ["O", "1b", 0, 0, 0.5]]}}, "values": {"formation_energy_eV_per_atom": -1.497, "energy_above_hull_meV_per_atom": 0, "cohesive_energy_eV_per_atom": 4.75, "band_gap_eV": 0.0, "states_at_fermi_level_per_eV_per_atom": 0.16, "unenhanced_sommerfeld_coefficient_mJ_per_K2_per_mol_of_atoms": 0.37, "density_g_per_cm3": 4.07, "volume_Å3_per_atom": 18.59, "magnetic_order": "none", "dimensions_of_bonding": 3, "is_polar": false, "nearest_neighbours_Å": {"Li–O": 2.05, "Y–O": 2.38, "Y–Al": 3.14}, "neighbours": {"Li": "2 O at 2.05 Å (180° apart), 8 Y at 3.14 Å and 4 Al at 3.37 Å", "Y": "2 O at 2.38 Å (180° apart), 4 Li at 3.14 Å, 4 Al at 3.14 Å and 4 Y at 3.37 Å", "Al": "8 Y at 3.14 Å and 4 Li at 3.37 Å [cuboctahedron]", "O": "2 Li at 2.05 Å (180° apart) and 4 Y at 2.38 Å [OLi₂Y₄ octahedron]"}, "lowest_mixture_of_other_formulas": [{"formula": "LiY4Al3", "space_group": "I4/mmm", "share_of_atoms": 0.533, "formation_energy_eV_per_atom": -0.374, "structure_is_from": "Alexandria"}, {"formula": "Y2O3", "space_group": "Ia-3", "share_of_atoms": 0.333, "formation_energy_eV_per_atom": -3.871, "structure_is_from": "the Materials Project"}, {"formula": "Li", "share_of_atoms": 0.133}], "energy_above_that_mixture_meV_per_atom": -8}, "notes_on_the_results": {"notes": ["The relaxed crystal is itself among the listed phases, one from OQMD.", "No lower state came from starting with parallel spins.", "Its electrons could fill whole bands, but these overlap the next by at least 0.73 eV."]}, "run_times": {"relaxation_and_ground_state": ["The learned potential PET-MAD, first guess at the structure, which DFT may not use (5 atoms): 12 s on 4 vCPUs (AMD EPYC).", "r²SCAN single point, 5 runs (5 atoms): from 4 s (360 k-points, spin-polarised, light settings) to 10 s (96 k-points, spin-polarised) on 4 vCPUs, summing to 32 s.", "r²SCAN relaxation (5 atoms, 384 k-points, 5 steps): 16 s on 4 vCPUs (AMD EPYC).", "r²SCAN single point with band energies, 3 runs (5 atoms, 448 k-points): from 2 s (bands at 6 k-points) to 8 s (bands at 228 k-points) on 4 vCPUs, summing to 14 s.", "r²SCAN single point with band energies (5 atoms, 448 k-points, bands at 704 k-points): 5 s on 16 vCPUs (AMD EPYC).", "Together these used 6.3 vCPU-minutes."]}}